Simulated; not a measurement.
{"material": "amorphous Hf₀.₆B₀.₄O₁.₈ on GaN", "family": "amorphous insulators on GaN and silicon carbide", "design": {"channel": "GaN", "host": "Hf", "guest": "B", "share": 0.4, "nitrogen": 0}, "what": "one cell of amorphous Hf₀.₆B₀.₄O₁.₈", "formula": "Hf24B16O72", "method": "Quenched from the melt with the learned potential PET-MAD, which also gave the vibrations, and relaxed with its cell in r²SCAN (our DFT code). The gap with vibrations is from one snapshot, so its difference from the gap at rest is noisy. A gap is at Γ. It passes over one filled level for every 20 anions, and up to as many empty ones that are spread over fewer than ten atoms. The optical permittivity is from r²SCAN in VASP.", "check_against_measurements": {"summary": "Barriers for holes were compared with 18 photoemission values from three groups, mostly of simple oxides on GaN. A change of insulator within one group's values was 0.63 eV off, against 1.03 eV for predicting no change, but among the metal oxides alone it was hardly better than predicting no change. Barriers for electrons failed the same check (1.6 eV off, no better than no change), and oxynitrides, the interface's own dipole and the other properties are unchecked.", "properties": {"barrier for holes": {"bar": "missed, with an error in a change of 0.63 eV, where 0.5 was allowed and predicting no change gives 1.03", "least_change_taken_as_resolved": "0.65 eV"}}, "failed": {"barrier for electrons": "an error in a change of 1.63 eV, against a bar of 0.50 and 1.60 for predicting no change"}}, "known_limit": "Against 12 measured cases on GaN and SiC, ten of this method's conduction edges were within about 0.8 eV, as often high as low. MgO's was about 3 eV too low, and that of an oxide of Al and Ti 1.5 eV too high. So a change in the barrier for electrons between insulators was no better than predicting none.", "caveats": ["By our own rule, a cell is partly crystallised if its cations' strongest Bragg peak is over half a perfect crystal's. Glassy ones have 0.15 to 0.4 of it, and some lie between.", "The hybrid's gaps of these glasses can miss those of real films by about 2 eV either way. Silica's is 9.9 eV against a measured 8.9 (Afanas'ev and Stesmans, 2000), and MgO's barriers on GaN are 2.3 eV for holes and 0.1 for electrons, against a measured 1.2 and 2.8 (Supardan and colleagues, 2019)."], "quench_ps": 13.8, "partly_crystallised": false, "density_g_cm3": 6.588, "optical_permittivity_zz": 3.377, "gap_ev": {"r2scan": 5.124, "hse06": 6.263, "dielectric_dependent_pbe0": 7.484, "dielectric_dependent_pbe0_with_vibrations": 7.186}, "cations": {"B": {"anions_around": 3.0, "median_bond_angstrom": 1.374}, "Hf": {"anions_around": 6.5, "median_bond_angstrom": 2.128}}, "largest_force_left_ev_angstrom": 0.247, "structure_from_learned_potential": {"lattice_angstrom": [[11.367, 0.0, 0.0], [0.0, 11.367, 0.0], [0.0, 0.0, 11.367]], "sites_fractional": [["Hf", 0.0698, 0.2644, 0.1097], ["B", 0.0566, 0.5462, 0.1055], ["O", 0.0754, 0.407, 0.7419], ["Hf", 0.7279, 0.5599, 0.7365], ["O", 0.3045, 0.3636, 0.8528], ["O", 0.7067, 0.256, 0.9607], ["Hf", 0.0502, 0.8879, 0.5449], ["Hf", 0.7084, 0.875, 0.1959], ["Hf", 0.4451, 0.644, 0.3036], ["O", 0.7623, 0.0724, 0.4218], ["Hf", 0.2076, 0.7055, 0.773], ["O", 0.337, 0.7517, 0.6174], ["O", 0.2833, 0.1341, 0.7675], ["O", 0.3724, 0.3525, 0.6443], ["O", 0.8581, 0.2655, 0.8043], ["O", 0.2521, 0.8051, 0.9113], ["O", 0.7265, 0.871, 0.3851], ["O", 0.3917, 0.0436, 0.3991], ["O", 0.9124, 0.5213, 0.7327], ["Hf", 0.7982, 0.7068, 0.43], ["O", 0.2013, 0.9641, 0.2552], ["O", 0.0633, 0.1124, 0.2081], ["O", 0.0942, 0.7888, 0.6765], ["Hf", 0.3531, 0.4058, 0.472], ["O", 0.0658, 0.823, 0.108], ["Hf", 0.4215, 0.4823, 0.7752], ["O", 0.0884, 0.5957, 0.8319], ["O", 0.4711, 0.6316, 0.1305], ["O", 0.1306, 0.2248, 0.9392], ["O", 0.1599, 0.5527, 0.1772], ["O", 0.7359, 0.9406, 0.5823], ["Hf", 0.3819, 0.9619, 0.2182], ["Hf", 0.4059, 0.3273, 0.2036], ["B", 0.0262, 0.5146, 0.7742], ["O", 0.8969, 0.8026, 0.988], ["O", 0.2481, 0.2915, 0.1275], ["Hf", 0.318, 0.2162, 0.9654], ["Hf", 0.9226, 0.3514, 0.6405], ["O", 0.6881, 0.733, 0.0633], ["B", 0.6281, 0.9298, 0.6329], ["B", 0.9874, 0.7557, 0.0508], ["Hf", 0.8686, 0.4514, 0.2578], ["O", 0.5311, 0.9203, 0.5679], ["O", 0.1682, 0.4666, 0.3773], ["O", 0.2108, 0.9446, 0.5253], ["O", 0.045, 0.1934, 0.6953], ["B", 0.3947, 0.149, 0.3462], ["O", 0.3052, 0.0553, 0.0595], ["O", 0.5934, 0.6221, 0.382], ["Hf", 0.3703, 0.8937, 0.5034], ["B", 0.7394, 0.9648, 0.4619], ["O", 0.8047, 0.5352, 0.3939], ["O", 0.3834, 0.4745, 0.2918], ["O", 0.4131, 0.9644, 0.7662], ["B", 0.7391, 0.6514, 0.1367], ["B", 0.1024, 0.0227, 0.2817], ["O", 0.7333, 0.6395, 0.577], ["B", 0.5129, 0.9101, 0.8103], ["Hf", 0.1885, 0.9185, 0.03], ["O", 0.5187, 0.8347, 0.9018], ["B", 0.3878, 0.0792, 0.7996], ["O", 0.7592, 0.3997, 0.6121], ["O", 0.9394, 0.1996, 0.5186], ["O", 0.5205, 0.3773, 0.4588], ["O", 0.4567, 0.3217, 0.0321], ["O", 0.9957, 0.6336, 0.0541], ["O", 0.747, 0.4314, 0.8776], ["O", 0.9322, 0.1832, 0.0251], ["O", 0.0062, 0.4348, 0.0962], ["O", 0.3374, 0.8296, 0.11], ["Hf", 0.4147, 0.7232, 0.9924], ["B", 0.1128, 0.5296, 0.287], ["O", 0.5908, 0.354, 0.1982], ["O", 0.7863, 0.7076, 0.2352], ["O", 0.675, 0.9596, 0.0373], ["O", 0.7374, 0.2042, 0.2022], ["O", 0.7435, 0.5284, 0.1261], ["Hf", 0.8942, 0.1306, 0.323], ["O", 0.3524, 0.6205, 0.8636], ["B", 0.9851, 0.1302, 0.605], ["B", 0.3306, 0.638, 0.5814], ["O", 0.377, 0.806, 0.3529], ["B", 0.681, 0.2954, 0.2549], ["O", 0.0241, 0.0072, 0.375], ["B", 0.7764, 0.3145, 0.8748], ["O", 0.5389, 0.5097, 0.9077], ["O", 0.6232, 0.9277, 0.757], ["O", 0.183, 0.3406, 0.5344], ["O", 0.4436, 0.1465, 0.234], ["Hf", 0.9898, 0.1171, 0.865], ["O", 0.9499, 0.7714, 0.4629], ["O", 0.3632, 0.5928, 0.4762], ["Hf", 0.6561, 0.4774, 0.4863], ["O", 0.2816, 0.563, 0.6633], ["O", 0.8359, 0.0215, 0.8933], ["O", 0.9988, 0.5579, 0.299], ["O", 0.7288, 0.708, 0.8165], ["Hf", 0.7499, 0.8484, 0.9129], ["O", 0.9668, 0.0164, 0.629], ["O", 0.3404, 0.2527, 0.3716], ["B", 0.1077, 0.413, 0.4732], ["O", 0.5621, 0.5168, 0.6691], ["O", 0.9527, 0.2948, 0.2646], ["Hf", 0.7745, 0.1041, 0.0472], ["O", 0.0899, 0.9888, 0.9064], ["O", 0.8335, 0.0088, 0.1948], ["O", 0.733, 0.3462, 0.3497], ["Hf", 0.2175, 0.2935, 0.7142], ["O", 0.5455, 0.9032, 0.2257], ["O", 0.4552, 0.1366, 0.878], ["Hf", 0.6186, 0.4127, 0.0188], ["O", 0.9975, 0.4336, 0.5026]]}, "structure_after_r2scan": {"lattice_angstrom": [[11.256, 0.074, -0.134], [0.074, 10.988, 0.297], [-0.134, 0.297, 11.44]], "sites_fractional": [["Hf", 0.0752, 0.2605, 0.1008], ["B", 0.03, 0.5501, 0.094], ["O", 0.0778, 0.4048, 0.746], ["Hf", 0.7293, 0.561, 0.7459], ["O", 0.3216, 0.3505, 0.8462], ["O", 0.6944, 0.2447, 0.9157], ["Hf", 0.0669, 0.882, 0.5487], ["Hf", 0.723, 0.8802, 0.205], ["Hf", 0.4279, 0.679, 0.3266], ["O", 0.7665, 0.0462, 0.441], ["Hf", 0.2191, 0.7056, 0.8043], ["O", 0.3525, 0.7701, 0.6179], ["O", 0.2811, 0.1231, 0.7304], ["O", 0.3666, 0.3683, 0.6339], ["O", 0.8704, 0.2632, 0.7998], ["O", 0.2649, 0.7752, 0.965], ["O", 0.7793, 0.8419, 0.391], ["O", 0.3774, 0.0709, 0.3903], ["O", 0.917, 0.5298, 0.7366], ["Hf", 0.8542, 0.6624, 0.4208], ["O", 0.2076, 0.9272, 0.2538], ["O", 0.1033, 0.0942, 0.1756], ["O", 0.1174, 0.8054, 0.6987], ["Hf", 0.3419, 0.4184, 0.4572], ["O", 0.045, 0.8162, 0.1298], ["Hf", 0.4294, 0.4857, 0.7608], ["O", 0.0968, 0.5878, 0.8466], ["O", 0.4775, 0.5279, 0.0763], ["O", 0.1436, 0.2078, 0.9337], ["O", 0.13, 0.5632, 0.1707], ["O", 0.7272, 0.8937, 0.5861], ["Hf", 0.3967, 0.9668, 0.2347], ["Hf", 0.402, 0.3781, 0.1795], ["B", 0.0304, 0.5141, 0.7812], ["O", 0.8483, 0.8215, 0.052], ["O", 0.2487, 0.3147, 0.1043], ["Hf", 0.3331, 0.2042, 0.9777], ["Hf", 0.9186, 0.3587, 0.6437], ["O", 0.6338, 0.7197, 0.0809], ["B", 0.6301, 0.9464, 0.6311], ["B", 0.9553, 0.762, 0.0758], ["Hf", 0.8529, 0.4206, 0.2437], ["O", 0.5404, 0.9975, 0.5684], ["O", 0.1497, 0.4939, 0.3757], ["O", 0.2099, 0.9759, 0.5327], ["O", 0.0448, 0.1828, 0.6931], ["B", 0.3756, 0.1741, 0.3216], ["O", 0.3213, 0.0223, 0.0641], ["O", 0.5822, 0.6368, 0.384], ["Hf", 0.3765, 0.9356, 0.5315], ["B", 0.7559, 0.9281, 0.4719], ["O", 0.7792, 0.4886, 0.3818], ["O", 0.3673, 0.5134, 0.2872], ["O", 0.4048, 0.9457, 0.7517], ["B", 0.7105, 0.6419, 0.1471], ["B", 0.1157, 0.0086, 0.2681], ["O", 0.7669, 0.6314, 0.5666], ["B", 0.5113, 0.9067, 0.8063], ["Hf", 0.1836, 0.9024, 0.0575], ["O", 0.5259, 0.8375, 0.9064], ["B", 0.3754, 0.0648, 0.785], ["O", 0.7495, 0.4011, 0.6306], ["O", 0.9363, 0.2117, 0.5178], ["O", 0.5112, 0.3892, 0.4636], ["O", 0.4755, 0.3019, 0.0274], ["O", 0.9639, 0.6427, 0.043], ["O", 0.7823, 0.4321, 0.8957], ["O", 0.9361, 0.1818, 0.0156], ["O", 0.989, 0.4334, 0.0883], ["O", 0.3939, 0.7759, 0.1656], ["Hf", 0.4456, 0.7011, 0.0133], ["B", 0.0859, 0.5435, 0.28], ["O", 0.5699, 0.3452, 0.2374], ["O", 0.7716, 0.6947, 0.2361], ["O", 0.6667, 0.9706, 0.0446], ["O", 0.7276, 0.2781, 0.1279], ["O", 0.7287, 0.5204, 0.1263], ["Hf", 0.8894, 0.1285, 0.3482], ["O", 0.3871, 0.6287, 0.8599], ["B", 0.9837, 0.1291, 0.6011], ["B", 0.324, 0.6577, 0.5876], ["O", 0.3903, 0.8414, 0.3893], ["B", 0.6724, 0.2839, 0.2376], ["O", 0.0359, 0.0091, 0.3587], ["B", 0.7844, 0.3138, 0.8663], ["O", 0.5789, 0.4844, 0.8572], ["O", 0.6206, 0.932, 0.7555], ["O", 0.1708, 0.3567, 0.5322], ["O", 0.4185, 0.1612, 0.2119], ["Hf", 0.9977, 0.1104, 0.867], ["O", 0.0019, 0.7423, 0.4657], ["O", 0.3418, 0.6103, 0.4811], ["Hf", 0.6401, 0.4971, 0.4979], ["O", 0.2749, 0.5831, 0.6746], ["O", 0.8342, 0.0159, 0.8919], ["O", 0.9656, 0.5582, 0.2899], ["O", 0.7417, 0.7095, 0.8314], ["Hf", 0.7292, 0.8591, 0.9167], ["O", 0.9612, 0.0094, 0.6083], ["O", 0.327, 0.2847, 0.3413], ["B", 0.0951, 0.4408, 0.476], ["O", 0.5583, 0.5543, 0.649], ["O", 0.9712, 0.2777, 0.2598], ["Hf", 0.7703, 0.1155, 0.0335], ["O", 0.0897, 0.9667, 0.9231], ["O", 0.8178, 0.0432, 0.2043], ["O", 0.7515, 0.2659, 0.3283], ["Hf", 0.2211, 0.2951, 0.7102], ["O", 0.5673, 0.9241, 0.2525], ["O", 0.4407, 0.1106, 0.8712], ["Hf", 0.6216, 0.4082, 0.0122], ["O", 0.9875, 0.471, 0.5115]]}, "run_times": ["r²SCAN and HSE06 on the channel's crystal in our DFT code (4 atoms): 11 s on 16 vCPUs (Intel Xeon).", "melt, quench and vibrations of the glass with PET-MAD, 6 runs (112 atoms): 1,293 to 2,456 s each on 4 vCPUs (AMD EPYC, Intel Xeon).", "r²SCAN relaxation of the glass in our DFT code, 6 runs (112 atoms): 254 to 1,064 s each on 16 vCPUs (AMD EPYC, Intel Xeon).", "levels of the glass in our DFT code, once with HSE06 and twice with dielectric-dependent PBE0, 6 runs (112 atoms): 406 to 943 s each on 16 vCPUs (AMD EPYC, Intel Xeon).", "melt and quench of the insulator on the channel with PET-MAD, 10 runs (289 atoms): 591 to 1,967 s each on 16 vCPUs (AMD EPYC, Intel Xeon).", "r²SCAN relaxation of the stack in our DFT code, 10 runs (379 atoms): 438 to 1,733 s each on 16 vCPUs (Intel Xeon)."]}